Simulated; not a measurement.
{"formula": "Mn5(HPO4)2(PO4)2·4H2O", "space_group": "C2/c", "property": "Bader charges", "method": {"name": "r²SCAN+U (U = 1.7 eV on Mn), with Bader's analysis of the density", "program": "our DFT code", "known_error": "In our tests on over 100 crystals, our DFT code's and VASP's mean charges of an element differed by 0.01 e in the median, and by about 0.3 e at most, in perchlorates, where our DFT code's match a calculation with all the electrons."}, "notes": ["Sites are numbered by element in the order of the structure's list, and are given only where an element's atoms differ by 0.05 e or more.", "A Bader charge is not an oxidation state: in a salt it's usually smaller, and in an alloy it also counts how the atoms share the space.", "Our own script averages the atoms' charges, and gives any maximum of the density on a bond between two like atoms of a non-metal or metalloid to those atoms.", "The remaining notes are on the crystal's structure and ground state.", "In our tests on oxides of divalent Mn or Ni, the gap in r²SCAN with a U was mostly too narrow, by up to 1.8 eV.", "r²SCAN+U can choose the wrong magnetic order, or give one to a crystal that really has none."], "caution": "The crystal's structure or ground state is in some doubt; see the notes after the results.", "values": {"mean_charges_e": {"Mn": 1.61, "H": 0.64, "P": 3.87, "O": -1.5}, "charges_of_unlike_sites_e": {"O1": -1.48, "O2": -1.54, "O3": -1.56, "O4": -1.28, "O5": -1.57, "O6": -1.56, "O7": -1.57, "O8": -1.57, "O9": -1.57, "O10": -1.29}, "mean_basin_volumes_Å3": {"Mn": 10.3, "H": 1.5, "P": 2.8, "O": 15.1}}, "structure": {"cell": {"a": 17.586, "b": 9.121, "c": 9.518, "beta": 96.47}, "sites": [["Mn", "4e", 0, 0.1033, 0.25], ["Mn", "8f", 0.1744, 0.0285, 0.8648], ["Mn", "8f", 0.1824, 0.4117, 0.8149], ["H", "8f", 0.0224, 0.2806, 1.0121], ["H", "8f", 0.0329, 0.4511, 0.8571], ["H", "8f", 0.0653, 0.4086, 0.2781], ["H", "8f", 0.2029, 0.3681, 0.5206], ["H", "8f", 0.2343, 0.1538, 0.5862], ["P", "8f", 0.0829, 0.1802, 0.5892], ["P", "8f", 0.1602, 0.2615, 0.1275], ["O", "8f", 0.0122, 0.2873, 0.5799], ["O", "8f", 0.0749, 0.2683, 0.1568], ["O", "8f", 0.0767, 0.0687, 0.7066], ["O", "8f", 0.077, 0.4865, 0.3485], ["O", "8f", 0.0837, 0.1079, 0.4441], ["O", "8f", 0.1555, 0.2711, 0.6314], ["O", "8f", 0.1633, 0.2368, 0.9668], ["O", "8f", 0.2007, 0.133, 0.2104], ["O", "8f", 0.2018, 0.4047, 0.1729], ["O", "8f", 0.2416, 0.4192, 0.47]], "relaxed_in": "r²SCAN+U (U = 1.7 eV on Mn)", "starting_structure": "a measured one from the Crystallography Open Database"}, "ground_state": {"method": "r²SCAN+U", "program": "our DFT code", "energy_above_hull_meV_per_atom": 0, "magnetic_order": "ferrimagnetic", "kind_of_order_is_decided_in_this_method": false}, "notes_on_the_results": {"notes": ["The remaining notes are on the crystal's structure and ground state.", "The magnetic order is undecided, since the lowest states are too close to rank with confidence."]}, "run_times": {"this_property": ["Our DFT code, r²SCAN+U single point with Bader charges (78 atoms, 50 k-points, spin-polarised): 2.7 min on 16 vCPUs (AMD EPYC)."]}}